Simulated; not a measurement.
{"formula": "Cd3SiO5", "space_group": "P4/nmm", "property": "band gap", "method": {"name": "HSE06, without phonons or spin–orbit coupling, but for the values that name the coupling", "program": "dft", "known_error": "In our tests on 31 oxides and halides of Zn, Cd, Ga, In, Ge, Sn or Sb, HSE06's gap was nearly always narrower than the measured one, by 0.55 eV on average."}, "values": {"band_gap_eV": 2.52, "gap_type": "direct", "valence_top_at": "Γ", "conduction_bottom_at": "Γ", "least_direct_gap_eV": 2.52, "band_gap_with_spin_orbit_eV": 2.51}, "structure": {"origin_choice": 2, "cell": {"a": 6.827, "c": 4.997}, "sites": [["Cd", "2c", 0.25, 0.25, 0.4647], ["Cd", "4d", 0, 0, 0], ["Si", "2b", 0.75, 0.25, 0.5], ["O", "2c", 0.25, 0.25, 0.8938], ["O", "8i", 0.25, 0.5607, 0.3008]], "relaxed_in": "r²SCAN", "starting_structure": "a calculated one from the Materials Project"}, "ground_state": {"method": "r²SCAN", "program": "dft", "energy_above_hull_meV_per_atom": 1, "band_gap_eV": 1.56, "magnetic_order": "none"}, "notes_on_the_results": {"notes": ["The gap with spin–orbit coupling is HSE06's, less the 0.01 eV that the coupling takes from the gap in r²SCAN on this structure."]}, "run_times": {"this_property": ["HSE06 single point with band energies (18 atoms, 54 k-points, bands at 4 k-points): 38 s on 16 vCPUs (AMD EPYC).", "r²SCAN+SOC single point with band energies (18 atoms, 48 k-points, with a search for the band edges over many further k-points): 12 s on 16 vCPUs (AMD EPYC).", "Together these used 13 vCPU-minutes.", "Of these, the runs added for a study of the band edges with spin–orbit coupling (methods run: r²SCAN+SOC) used 3.2 vCPU-minutes.", "A calculation may also rest on runs that weren't added for it."]}}